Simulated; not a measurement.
{"formula": "Sn(BF4)F", "space_group": "Cc", "property": "Mössbauer parameters", "of": {"nucleus": "119Sn"}, "method": {"name": "r²SCAN+rVV10", "program": "dft", "known_error": "In our tests its isomer shifts missed 27 measured ones by 0.12 mm/s on average, and its splittings were typically a quarter off, and too large for tin(II)."}, "notes": ["The parameters are for atoms at rest. Velocities are for the γ ray of 23.87 keV. The splitting has the sign of eQVzz, for the excited level's tabulated quadrupole moment Q of −132 mb (Stone, IAEA, INDC(NDS)-0833, 2021).", "The isomer shift is against CaSnO₃ or SnO₂, from the density at the nucleus by a straight line that is fitted to the measured shifts of 27 sites. How well it ranks similar crystals hasn't been tested.", "Spin–orbit coupling is left out, which can move the gradients at and beside Sn. In our tests it moved some heavy elements' by next to nothing, and Bi's in Bi₂Se₃ by over half.", "The remaining notes are on the crystal's structure and ground state.", "The gap of a halide in r²SCAN+rVV10 is typically 25 to 35% too narrow, by our tests."], "caution": "The crystal's structure or ground state is in some doubt; see the notes after the results.", "values": {"sites": {"Sn": {"isomer_shift_mm_per_s": 3.88, "quadrupole_splitting_mm_per_s": 1.82, "Vzz_1e21_V_per_m2": -21.1, "asymmetry": 0.49, "Vzz_axis": "at 37° to its shortest bond (to F)"}}}, "structure": {"cell": {"a": 11.044, "b": 6.628, "c": 5.572, "beta": 106.32}, "sites": [["Sn", "4a", 0, 0.217, 0], ["B", "4a", 0.2606, 0.309, -0.1227], ["F", "4a", 0.0541, 0.0404, 0.3234], ["F", "4a", 0.1512, 0.6354, 0.197], ["F", "4a", 0.2256, 0.2219, 0.0826], ["F", "4a", 0.3329, 0.5163, 0.4746], ["F", "4a", 0.3344, 0.1762, -0.2096]], "relaxed_in": "r²SCAN+rVV10", "starting_structure": "a calculated one from the Alexandria database"}, "ground_state": {"method": "r²SCAN+rVV10", "program": "dft", "energy_above_hull_meV_per_atom": 0, "magnetic_order": "none"}, "notes_on_the_results": {"notes": ["By Löwdin's projections, Sn's valence shell holds 1.83 s and 0.97 p electrons, of which the p orbital along the axis of Vzz holds 0.45 electrons, and the two across it 0.26 each on average. These counts move charge from anions to cations, so they compare only between sites with like neighbours, and to about 0.03 electron. In our tests an imbalance of under 0.2 electron followed the gradient poorly. In a few test crystals an s electron was worth about +3.6 mm/s of shift, and a p electron −0.4.", "The remaining notes are on the crystal's structure and ground state.", "The crystal's relaxation moved far from the starting structure.", "The crystal's strongest bonds, judged by their lengths, formed chains before its relaxation, and now form a three-dimensional network."]}, "run_times": {"this_property": ["r²SCAN+rVV10 single point with electric field gradients (14 atoms, 196 k-points): 10 s on 16 vCPUs (AMD EPYC).", "r²SCAN+rVV10 single point (14 atoms, 196 k-points): 16 s on 16 vCPUs (AMD EPYC).", "Together these used 6.9 vCPU-minutes."]}}